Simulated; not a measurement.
{"material": "amorphous Hf₂Lu₂O₇ on GaN", "family": "amorphous insulators on GaN and silicon carbide", "design": {"channel": "GaN", "host": "Hf", "guest": "Lu", "share": 0.5, "nitrogen": 0}, "what": "one cell of amorphous Hf₂Lu₂O₇", "formula": "Hf18Lu18O63", "method": "Quenched from the melt with the learned potential PET-MAD, which also gave the vibrations, and relaxed with its cell in r²SCAN (our DFT code). The gap with vibrations is from one snapshot, so its difference from the gap at rest is noisy. A gap is at Γ. It passes over one filled level for every 20 anions, and up to as many empty ones that are spread over fewer than ten atoms. The optical permittivity is from r²SCAN in VASP.", "check_against_measurements": {"summary": "Barriers for holes were compared with 18 photoemission values from three groups, mostly of simple oxides on GaN. A change of insulator within one group's values was 0.63 eV off, against 1.03 eV for predicting no change, but among the metal oxides alone it was hardly better than predicting no change. Barriers for electrons failed the same check (1.6 eV off, no better than no change), and oxynitrides, the interface's own dipole and the other properties are unchecked.", "properties": {"barrier for holes": {"bar": "missed, with an error in a change of 0.63 eV, where 0.5 was allowed and predicting no change gives 1.03", "least_change_taken_as_resolved": "0.65 eV"}}, "failed": {"barrier for electrons": "an error in a change of 1.63 eV, against a bar of 0.50 and 1.60 for predicting no change"}}, "known_limit": "Against 12 measured cases on GaN and SiC, ten of this method's conduction edges were within about 0.8 eV, as often high as low. MgO's was about 3 eV too low, and that of an oxide of Al and Ti 1.5 eV too high. So a change in the barrier for electrons between insulators was no better than predicting none.", "caveats": ["By our own rule, a cell is partly crystallised if its cations' strongest Bragg peak is over half a perfect crystal's. Glassy ones have 0.15 to 0.4 of it, and some lie between.", "The hybrid's gaps of these glasses can miss those of real films by about 2 eV either way. Silica's is 9.9 eV against a measured 8.9 (Afanas'ev and Stesmans, 2000), and MgO's barriers on GaN are 2.3 eV for holes and 0.1 for electrons, against a measured 1.2 and 2.8 (Supardan and colleagues, 2019)."], "quench_ps": 13.8, "partly_crystallised": false, "density_g_cm3": 8.806, "optical_permittivity_zz": 3.733, "gap_ev": {"r2scan": 4.272, "hse06": 5.373, "dielectric_dependent_pbe0": 6.281, "dielectric_dependent_pbe0_with_vibrations": 6.062}, "cations": {"Hf": {"anions_around": 5.944, "median_bond_angstrom": 2.09}, "Lu": {"anions_around": 6.278, "median_bond_angstrom": 2.243}}, "largest_force_left_ev_angstrom": 0.033, "structure_from_learned_potential": {"lattice_angstrom": [[11.162, 0.0, 0.0], [0.0, 11.162, 0.0], [0.0, 0.0, 11.162]], "sites_fractional": [["O", 0.4491, 0.9648, 0.872], ["Hf", 0.5574, 0.7797, 0.2734], ["Hf", 0.0154, 0.3453, 0.6168], ["Hf", 0.025, 0.1931, 0.8585], ["O", 0.1688, 0.3926, 0.525], ["O", 0.9818, 0.4925, 0.3573], ["O", 0.3081, 0.5956, 0.5249], ["Hf", 0.3946, 0.0275, 0.2397], ["Hf", 0.9592, 0.9486, 0.0001], ["Lu", 0.2811, 0.3588, 0.8724], ["O", 0.223, 0.8517, 0.5965], ["O", 0.0096, 0.8795, 0.2924], ["Hf", 0.2571, 0.0199, 0.5673], ["Lu", 0.483, 0.1523, 0.7467], ["O", 0.2017, 0.0127, 0.2606], ["O", 0.5689, 0.0987, 0.3144], ["O", 0.8454, 0.1244, 0.3352], ["O", 0.1675, 0.2328, 0.9785], ["Lu", 0.28, 0.0576, 0.92], ["O", 0.3722, 0.0559, 0.429], ["Lu", 0.8223, 0.9935, 0.7319], ["Hf", 0.6792, 0.5129, 0.1461], ["O", 0.7172, 0.6124, 0.2934], ["O", 0.2426, 0.4606, 0.2815], ["O", 0.5803, 0.1935, 0.5433], ["Lu", 0.9097, 0.3222, 0.2913], ["O", 0.3124, 0.75, 0.8644], ["Lu", 0.8101, 0.5343, 0.4558], ["O", 0.4684, 0.6336, 0.3399], ["Hf", 0.144, 0.5477, 0.4088], ["O", 0.0952, 0.027, 0.4824], ["O", 0.0928, 0.6499, 0.5697], ["Lu", 0.7306, 0.0263, 0.1964], ["O", 0.37, 0.2004, 0.1879], ["O", 0.2761, 0.5176, 0.7484], ["O", 0.4365, 0.7149, 0.6638], ["O", 0.9259, 0.1851, 0.6892], ["Hf", 0.0289, 0.0663, 0.3068], ["O", 0.8392, 0.6115, 0.8498], ["O", 0.7371, 0.3515, 0.4071], ["O", 0.6512, 0.3896, 0.9874], ["O", 0.9153, 0.8526, 0.6193], ["Lu", 0.501, 0.2841, 0.0686], ["O", 0.6765, 0.6341, 0.553], ["O", 0.8042, 0.867, 0.0797], ["O", 0.0963, 0.7, 0.7975], ["Hf", 0.1986, 0.8369, 0.2116], ["O", 0.5854, 0.7625, 0.9019], ["O", 0.683, 0.8614, 0.708], ["Hf", 0.5001, 0.6357, 0.512], ["O", 0.1585, 0.7107, 0.3351], ["O", 0.8675, 0.0879, 0.9079], ["Lu", 0.216, 0.3073, 0.1571], ["O", 0.5422, 0.412, 0.2187], ["O", 0.1172, 0.3186, 0.7642], ["O", 0.4605, 0.9867, 0.6358], ["O", 0.0887, 0.0229, 0.8934], ["O", 0.5521, 0.8266, 0.46], ["O", 0.0769, 0.8096, 0.06], ["Hf", 0.1684, 0.6862, 0.9612], ["O", 0.8074, 0.6351, 0.0753], ["O", 0.3747, 0.8444, 0.2794], ["O", 0.9587, 0.2696, 0.4718], ["O", 0.1027, 0.5261, 0.9973], ["O", 0.3505, 0.4163, 0.0469], ["Lu", 0.3836, 0.5513, 0.1868], ["Lu", 0.7926, 0.1895, 0.5148], ["Lu", 0.8626, 0.747, 0.2408], ["Lu", 0.0521, 0.8239, 0.4809], ["O", 0.0711, 0.2343, 0.2502], ["Hf", 0.327, 0.427, 0.6015], ["Lu", 0.5554, 0.3118, 0.3908], ["O", 0.4083, 0.2064, 0.9201], ["Hf", 0.7428, 0.2338, 0.9328], ["O", 0.9417, 0.0532, 0.1401], ["Hf", 0.5146, 0.8477, 0.7533], ["O", 0.8318, 0.416, 0.1465], ["Hf", 0.2466, 0.6902, 0.6839], ["O", 0.5463, 0.6625, 0.1221], ["O", 0.7255, 0.86, 0.3104], ["Hf", 0.5528, 0.024, 0.4839], ["O", 0.5445, 0.924, 0.1552], ["O", 0.879, 0.8537, 0.8594], ["O", 0.7323, 0.0111, 0.5385], ["O", 0.6702, 0.1601, 0.7903], ["O", 0.2688, 0.1, 0.7224], ["O", 0.31, 0.9515, 0.078], ["Lu", 0.437, 0.816, 0.0182], ["O", 0.8902, 0.7119, 0.4327], ["O", 0.9063, 0.3172, 0.9192], ["O", 0.9095, 0.4862, 0.6233], ["Lu", 0.9169, 0.4944, 0.9834], ["Lu", 0.7479, 0.8157, 0.5141], ["Hf", 0.7586, 0.7473, 0.9392], ["O", 0.6636, 0.1599, 0.0721], ["O", 0.288, 0.7002, 0.1032], ["O", 0.3966, 0.3164, 0.7158], ["O", 0.4857, 0.4461, 0.5093], ["Lu", 0.9403, 0.672, 0.6991]]}, "structure_after_r2scan": {"lattice_angstrom": [[11.001, 0.092, -0.121], [0.092, 11.126, -0.249], [-0.121, -0.249, 11.362]], "sites_fractional": [["O", 0.4487, 0.9701, 0.8732], ["Hf", 0.5551, 0.7789, 0.2749], ["Hf", 0.0236, 0.3416, 0.6082], ["Hf", 0.0245, 0.1908, 0.8488], ["O", 0.1781, 0.3909, 0.5261], ["O", 0.9849, 0.483, 0.3622], ["O", 0.3089, 0.5954, 0.5268], ["Hf", 0.389, 0.0283, 0.242], ["Hf", 0.958, 0.9521, 0.0007], ["Lu", 0.2749, 0.3659, 0.8728], ["O", 0.2269, 0.8502, 0.5984], ["O", 0.0105, 0.8803, 0.2961], ["Hf", 0.26, 0.018, 0.5739], ["Lu", 0.4786, 0.1512, 0.7565], ["O", 0.1984, 0.0117, 0.2615], ["O", 0.5631, 0.101, 0.3183], ["O", 0.8378, 0.122, 0.335], ["O", 0.1626, 0.2379, 0.9737], ["Lu", 0.2779, 0.0597, 0.927], ["O", 0.3672, 0.0599, 0.4333], ["Lu", 0.821, 0.9937, 0.7319], ["Hf", 0.6792, 0.5119, 0.142], ["O", 0.7196, 0.612, 0.2901], ["O", 0.2444, 0.4595, 0.2813], ["O", 0.585, 0.2017, 0.5402], ["Lu", 0.906, 0.3181, 0.2891], ["O", 0.3128, 0.7524, 0.8668], ["Lu", 0.8124, 0.5371, 0.4513], ["O", 0.4679, 0.6345, 0.3404], ["Hf", 0.1485, 0.5464, 0.411], ["O", 0.0991, 0.0223, 0.4842], ["O", 0.0917, 0.6506, 0.5707], ["Lu", 0.7264, 0.0243, 0.1973], ["O", 0.367, 0.199, 0.1853], ["O", 0.2814, 0.5222, 0.7486], ["O", 0.4387, 0.7179, 0.6644], ["O", 0.9248, 0.1808, 0.6833], ["Hf", 0.0281, 0.0703, 0.3161], ["O", 0.8466, 0.6069, 0.8507], ["O", 0.7433, 0.3529, 0.4078], ["O", 0.6443, 0.3875, 0.9899], ["O", 0.9166, 0.8529, 0.621], ["Lu", 0.4991, 0.2813, 0.0723], ["O", 0.68, 0.6397, 0.5502], ["O", 0.8033, 0.8667, 0.0789], ["O", 0.0957, 0.7057, 0.7963], ["Hf", 0.1931, 0.8335, 0.2151], ["O", 0.5882, 0.7657, 0.8986], ["O", 0.6806, 0.8652, 0.7017], ["Hf", 0.4998, 0.6396, 0.5099], ["O", 0.1581, 0.7059, 0.3347], ["O", 0.8694, 0.0891, 0.9078], ["Lu", 0.2108, 0.3069, 0.1547], ["O", 0.546, 0.413, 0.2195], ["O", 0.1112, 0.3221, 0.7628], ["O", 0.4592, 0.9914, 0.6357], ["O", 0.0875, 0.0201, 0.8966], ["O", 0.5506, 0.8311, 0.4574], ["O", 0.0725, 0.8081, 0.0599], ["Hf", 0.1693, 0.688, 0.9571], ["O", 0.8082, 0.6321, 0.0743], ["O", 0.3717, 0.8451, 0.2801], ["O", 0.9745, 0.2488, 0.4654], ["O", 0.11, 0.524, 0.9822], ["O", 0.347, 0.4154, 0.0505], ["Lu", 0.3798, 0.5518, 0.187], ["Lu", 0.7972, 0.1882, 0.5156], ["Lu", 0.8644, 0.7483, 0.2399], ["Lu", 0.0534, 0.8241, 0.4832], ["O", 0.071, 0.2306, 0.2465], ["Hf", 0.3372, 0.4285, 0.605], ["Lu", 0.5593, 0.3127, 0.3871], ["O", 0.4036, 0.2113, 0.9211], ["Hf", 0.7421, 0.2315, 0.9382], ["O", 0.9393, 0.0499, 0.1455], ["Hf", 0.5164, 0.8522, 0.7544], ["O", 0.8372, 0.4122, 0.1419], ["Hf", 0.2466, 0.6929, 0.6857], ["O", 0.5438, 0.6603, 0.1211], ["O", 0.7248, 0.8608, 0.3103], ["Hf", 0.5491, 0.0324, 0.4857], ["O", 0.5412, 0.9216, 0.1598], ["O", 0.8743, 0.851, 0.8593], ["O", 0.7332, 0.0138, 0.5413], ["O", 0.6684, 0.1563, 0.7958], ["O", 0.2576, 0.0986, 0.7306], ["O", 0.3078, 0.9521, 0.0788], ["Lu", 0.438, 0.8139, 0.0173], ["O", 0.8931, 0.7139, 0.4271], ["O", 0.9026, 0.3158, 0.912], ["O", 0.9138, 0.4824, 0.6148], ["Lu", 0.9215, 0.4913, 0.9816], ["Lu", 0.7479, 0.8192, 0.5101], ["Hf", 0.7618, 0.7448, 0.9408], ["O", 0.6652, 0.1596, 0.075], ["O", 0.2876, 0.7008, 0.1012], ["O", 0.3927, 0.313, 0.7165], ["O", 0.4918, 0.4494, 0.5096], ["Lu", 0.9378, 0.6736, 0.7]]}, "run_times": ["r²SCAN and HSE06 on the channel's crystal in our DFT code (4 atoms): 11 s on 16 vCPUs (Intel Xeon).", "melt, quench and vibrations of the glass with PET-MAD, 6 runs (99 atoms): 1,200 to 2,535 s each on 4 vCPUs (AMD EPYC, Intel Xeon).", "r²SCAN relaxation of the glass in our DFT code, 6 runs (99 atoms): 207 to 644 s each on 16 vCPUs (AMD EPYC, Intel Xeon).", "levels of the glass in our DFT code, once with HSE06 and twice with dielectric-dependent PBE0, 6 runs (99 atoms): 538 to 1,775 s each on 16 vCPUs (AMD EPYC, Intel Xeon).", "melt and quench of the insulator on the channel with PET-MAD, 10 runs (287 atoms): 1,375 to 1,988 s each on 16 vCPUs (AMD EPYC).", "r²SCAN relaxation of the stack in our DFT code, 10 runs (377 atoms): 572 to 1,233 s each on 16 vCPUs (AMD EPYC, Intel Xeon)."]}